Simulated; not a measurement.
{"formula": "Ca2B6O11", "space_group": "P2_1/c", "property": "point defect", "of": {"defect": "interstitial Ca"}, "method": {"name": "r²SCAN supercell at one k-point, searched from several starting structures in PBEsol, relaxed in VASP, given its energies by single points in our DFT code, corrected for its size, and set against HSE06's band edges", "program": "VASP 6.6.1 for the supercells' structures, with our DFT code for their energies, our DFT code for the band edges and the permittivity, and pydefect 0.10.1 for the correction", "known_error": "This sort of defect wasn't checked systematically, but donors' levels deeper than 0.1 eV were 0.4 eV from measured ones on average, and anion vacancies' 0.6 eV; formation energies were 0.5 eV off for Schottky and Frenkel pairs, nearly all in halides, and a like calculation of neutral oxygen vacancies was 0.8 eV off. All those tests but the oxygen vacancies' had VASP's energies for the supercells, and not our DFT code's. The cells weren't relaxed again in our DFT code, which would usually change the energies only slightly. A capture's relaxation and emission peak are more sensitive to that."}, "notes": ["Charges from +2 to −4 were calculated, in a supercell of 76 atoms whose images lie 8.6 Å apart. There, at one mean-value k-point, away from Γ, VASP relaxed 15 defect structures with PBEsol, and then, with r²SCAN, the best at each charge that the defect held. A relaxation stops, often at its first step in the second functional, once it is predicted to gain under 4 meV more in the first or 8 meV in the second, and that gain is counted. One that runs out of steps may have up to 50 meV left. The size correction (after Kumagai and Oba) uses a static permittivity of 6.6 to 7.3 by axis.", "The remaining notes are on the crystal's structure and ground state.", "The gap in r²SCAN is typically 20 to 30% too narrow, by our tests."], "caution": "Some of these results are doubtful; see the notes after them.", "values": {"host_band_gap_eV": 7.52, "stable_charges": null, "transition_levels": [{"charges": "+2/+1", "above_valence_band_eV": 4.92, "below_conduction_band_eV": 2.6}, {"charges": "+1/0", "above_valence_band_eV": 5.56, "below_conduction_band_eV": 1.96}, {"charges": "0/-2", "above_valence_band_eV": null, "below_conduction_band_eV": null}], "formation_energy_with_fermi_level_at_valence_band_top_eV": {"+2": -4.8, "+1": 0.12, "0": 5.68, "-1": 11.99, "-2": null}, "formation_energy_with_fermi_level_in_mid_gap_eV": 2.72, "growth_for_these_energies": {"favours_the_defect": "most", "chemical_potentials_from_elements_at_0_K_eV": {"Ca": -3.05}, "in_equilibrium_with": ["solid CaB₂O₄ from the Materials Project", "solid B₆O from the Materials Project"]}, "opposite_growth": {"chemical_potentials_from_elements_at_0_K_eV": {"Ca": -6.59}, "in_equilibrium_with": ["O₂ gas at 1000 K and 1 bar", "solid CaB₄O₇ from the Materials Project"], "adds_to_formation_energy_eV": 3.54}, "unpaired_electrons": {"+2": 0, "+1": 1, "0": 0, "-2": 0}, "capture_of_a_carrier": {"charge_before": 1, "captures": "hole", "zero_phonon_line_eV": 4.92, "relaxation_energy_eV": 2.04, "mean_phonon_energy_meV": 98, "huang_rhys_factor": 20.8, "classical_barrier_to_nonradiative_capture_eV": 1.01, "emission_peak_if_radiative_eV": 2.88, "emission_width_at_300_K_eV": 1.08}}, "structure": {"cell": {"a": 8.568, "b": 10.724, "c": 8.631, "beta": 111.31}, "sites": [["Ca", "4e", 0.0251, 0.0085, 0.2814], ["Ca", "4e", 0.4157, 0.1615, 0.6406], ["B", "4e", 0.0092, 0.2495, 0.9881], ["B", "4e", 0.196, 0.237, 0.3073], ["B", "4e", 0.24, 0.6157, 0.6212], ["B", "4e", 0.2852, 0.6554, 0.1006], ["B", "4e", 0.287, 0.0635, 0.9599], ["B", "4e", 0.4163, 0.08, 0.267], ["O", "4e", 0.0709, 0.1988, 0.1543], ["O", "4e", 0.0803, 0.6527, 0.6261], ["O", "4e", 0.1142, 0.6351, 0.0287], ["O", "4e", 0.1437, 0.195, 0.4448], ["O", "4e", 0.2199, 0.5506, 0.463], ["O", "4e", 0.2239, 0.1241, 0.8075], ["O", "4e", 0.326, 0.5352, 0.7647], ["O", "4e", 0.3458, 0.7264, 0.6376], ["O", "4e", 0.362, 0.1803, 0.3462], ["O", "4e", 0.3983, 0.5582, 0.1378], ["O", "4e", 0.3997, 0.1189, 0.0959]], "relaxed_in": "r²SCAN", "starting_structure": "a calculated one from the Materials Project"}, "ground_state": {"method": "r²SCAN", "program": "our DFT code", "energy_above_hull_meV_per_atom": 0, "magnetic_order": "none"}, "notes_on_the_results": {"notes": ["Aligned by the mean electrostatic potential, HSE06's valence-band top lies 0.86 eV below r²SCAN's, and its conduction-band bottom 0.35 eV above r²SCAN's, whose gap is 6.31 eV with the supercell's settings. Unless it is said below, a deep level stays put while those edges move, so its depth changes by that edge's shift.", "The formation energies and levels are from single points in our DFT code with r²SCAN, at the same k-point, on the structures that VASP relaxed: the perfect cell's and the defect's at charges of +2, +1, 0, −1, −2, −3 and −4. The elements' energies are our DFT code's too, as the chemical potentials are. The structures, the spins, the orbitals that decide which states count and the relaxation that follows a capture are VASP's. So are r²SCAN's own gap and band edges above, and the energy by which the perfect crystal traps a carrier, which therefore compares only roughly with the energies here.", "At a charge of +2, it has 7 O at 2.25 to 2.69 Å and 3 B at 2.58 to 2.71 Å. At a charge of +1, with one unpaired electron and 66% of the atoms' spin on one B and one Ca, it has 7 O at 2.30 to 2.75 Å and 3 B at 2.51 to 2.65 Å. At a charge of 0, it has 8 O at 2.33 to 2.84 Å and 4 B at 2.40 to 2.83 Å. At a charge of −3, with one unpaired electron and 42% of the atoms' spin on one B, it has 4 O at 2.26 to 2.49 Å and 2 B at 2.39 to 2.56 Å, and 2 B atoms have moved 0.8 to 0.9 Å off their sites.", "At a charge of −2 it or the atoms near it can rearrange, but the best such structure that was found misses being stable by 0.45 eV where it comes nearest: it has 5 O at 2.30 to 2.73 Å and 3 B at 2.40 to 2.77 Å.", "From its element at 0 K, whatever else that would form, it costs 3.05 eV less.", "At a charge of +1 the defect can capture a hole from the valence-band top, which frees 4.92 eV. The atoms then move, by 2.7 amu^½ Å in mass-weighted distance, and give 2.04 eV to phonons, so the emission peaks at 2.88 eV. Of that relaxation, 0.44 eV is the correction for the cell's size, mostly for the ions' polarisation beyond it. The motion and its forces are only those within the cell. By the forces that set off that motion, the phonons' mean energy is 98 meV, and so the Huang–Rhys factor is 21. That makes the band 1.05 eV wide at half its height in the cold, and 1.08 eV at 300 K. The two states' parabolas cross 1.0 eV up, which is the classical barrier to capture without light. Any error in HSE06's gap passes into these energies. Stiff modes rule the phonons' mean energy, so the Huang–Rhys factor is a lower bound. The hole is taken from its band's edge, though by this method it first traps itself in this crystal, by 0.97 eV, which would lower the zero-phonon line by as much. In our tests in GaN, this method's emission peaks were 0.15 to 0.9 eV too low.", "At a charge of −4 at least one starting structure didn't settle, or rearranged the whole cell, and is left out. At a charge of −3 the defect has more electrons than its kind usually holds. The extra electrons may be trapped on the host's atoms beside it, and no run shows whether they would be lower if trapped far away.", "The closed shell at a charge of −2 came out unstable beside a stable open one, from whose structure it wasn't started. So a lower form or spin of it may have been missed, and its energy and levels aren't settled. A charge more negative than 0 would be unusual for this defect, and isn't counted. Whether a charge more negative than −2 is stable isn't known, since that turns on an energy that this method can't give.", "These numbers aren't settled, and are only for information. The charges that came out stable are +2, +1, 0 and −3. With the Fermi level at the valence-band top, the formation energy came out at 18.73 eV at a charge of −2, 24.58 eV at −3 and 32.12 eV at −4. Counted from the valence-band top, the runs put the level (0/−3) at 6.30 eV.", "O₂ is taken as no richer than at 1000 K and 1 bar, and all else is at 0 K. With the Fermi level less than 2.40 eV above the valence-band top its energy is below zero, so it would form until it had pushed the Fermi level back.", "The size correction reaches 1.6 eV, so the energy at a charge of +2 is less sure. Only its likeliest places were calculated, so a lower one may have been missed. Only the nearest neighbours are listed, so longer bonds may be left out. HSE06 often makes so wide a gap too narrow, by a few tenths of an eV or, in the widest, by over 2 eV, so levels may lie further from one edge or both than is given, and one just inside the true gap may be missed. The edges' error also passes into the formation energies of charged states, and of those with a shallow or localised carrier."]}, "run_times": {"this_property": ["Our DFT code, r²SCAN single point (76 atoms, 16 k-points): 23 s on 16 vCPUs (Intel Xeon).", "Our DFT code, HSE06 single point (76 atoms, 8 k-points): 2.4 min on 32 vCPUs (Intel Xeon).", "Our DFT code, r²SCAN single point with band energies (76 atoms, 36 k-points, bands at 4 k-points): 23 s on 16 vCPUs (Intel Xeon).", "Our DFT code, r²SCAN DFPT Γ-point phonons, permittivity and Born charges with their ground state (76 atoms, 16 k-points, further k-points of its own for the field's response): 12 min on 16 vCPUs (Intel Xeon).", "pydefect, finite-size charge corrections, 21 runs: 2 to 3 s each on 4 vCPUs (AMD EPYC), summing to 51 s.", "Our DFT code, r²SCAN single point, 8 runs (1 k-point): from 12 s to 81 s (both of those: 77 atoms, charged cell) on 4 vCPUs (Intel Xeon), summing to 4.2 min.", "Its runs, timed or not, include those on the perfect crystal, and any on an element, but not those behind its hull of competing phases."]}}